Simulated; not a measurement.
{"formula": "Ag3PSe4", "space_group": "Pmn2_1", "property": "point defect", "of": {"defect": "interstitial Li"}, "method": {"name": "DD-RSH-CAM supercell at one k-point, with the atoms held where r²SCAN left them after a search in PBEsol, and corrected for its size", "program": "VASP 6.6.1, with our DFT code for the band gap and the permittivities, and pydefect 0.10.1 for the correction", "known_error": "This sort of defect wasn't checked systematically, but donors' levels deeper than 0.1 eV were 0.4 eV from measured ones on average, and anion vacancies' 0.2 eV."}, "notes": ["Charges from +1 to −1 were calculated, in a supercell of 48 atoms whose images lie 9.9 Å apart. There, at one mean-value k-point, away from Γ, VASP relaxed six defect structures with PBEsol, and then, with r²SCAN, the best at each charge that the defect held. A relaxation stops, often at its first step in the second functional, once it is predicted to gain under 4 meV more in the first or 8 meV in the second, and that gain is counted. One that runs out of steps may have up to 50 meV left. The size correction (after Kumagai and Oba) uses a static permittivity of 10.7 to 11.8 by axis.", "The study in r²SCAN has these doubts. A charge more negative than 0 would be unusual for this defect, and isn't counted. Its last electrons may be trapped on the host's atoms beside it. Whether a charge more negative than +1 is stable isn't known, since that turns on an energy that this method can't give. The hybrid ran only on its structures, so a level beside a charge of −1 isn't settled here either.", "Only its likeliest places were calculated, so a lower one may have been missed. Only the nearest neighbours are listed, so longer bonds may be left out.", "The remaining notes are on the crystal's structure and ground state.", "r²SCAN puts Cu's and Ag's filled d levels too high, so such a compound's gap is typically 0.6 to 1.1 eV too narrow, and can close."], "caution": "Some of these results are doubtful; see the notes after them.", "structure": {"cell": {"a": 7.959, "b": 7.343, "c": 6.674}, "sites": [["Ag", "2a", 0, 0.1622, 0], ["Ag", "4b", 0.2045, 0.2793, 0.3778], ["P", "2a", 0, 0.7984, 0.4077], ["Se", "2a", 0, 0.0645, 0.5694], ["Se", "2a", 0, 0.8105, 0.0744], ["Se", "4b", 0.2252, 0.6372, 0.5032]], "relaxed_in": "r²SCAN", "starting_structure": "a calculated one from the Materials Project"}, "values": {"host_band_gap_eV": 1.68, "stable_charges": [1], "further_charges_may_be_stable": true, "transition_levels": []}, "ground_state": {"method": "r²SCAN", "program": "our DFT code", "energy_above_hull_meV_per_atom": 2, "magnetic_order": "none"}, "notes_on_the_results": {"notes": ["VASP then ran DD-RSH-CAM on three of the defect's structures and on the perfect cell, with the atoms held. Those are the states that were stable in r²SCAN or might become so, and the hybrid hasn't tested any other charge. The valence-band top is the perfect cell's highest level, moved by r²SCAN's step from its k-point to the true top, and the gap of 1.7 eV is DD-RSH-CAM's by our DFT code. DD-RSH-CAM's share of exact exchange falls from 100% at short range to 12% at long range, which is the inverse of the crystal's electronic permittivity, and is half way between at 0.4 Å.", "As the Fermi level rises through the gap, the defect's charge seems to go from +1 to −1. (+1/−1) isn't settled, and came out 1.39 eV above the valence-band top and 0.29 eV below the conduction-band bottom. It takes more than one electron at once (negative U), and there the charge 0 lies 0.20 eV higher.", "Counting from the valence-band top, the study from r²SCAN's energies, in HSE06's gap of 1.4 eV, has (+1/−1) at 1.16 eV. That puts (+1/−1) 0.25 eV below HSE06's conduction-band bottom. Not all of that study's levels are settled.", "At a charge of +1, it has 5 Se at 2.66 to 3.01 Å and 3 Ag at 2.95 to 3.05 Å. At a charge of −1, it has 5 Se at 2.59 to 3.05 Å and 3 Ag at 2.93 to 3.11 Å, and one Ag atom has moved 1.0 Å towards it.", "At a charge of −1 at least one starting structure didn't settle, or rearranged the whole cell, and is left out.", "The remaining notes are on the crystal's structure and ground state.", "The crystal's relaxation moved far from the starting structure."]}, "run_times": {"this_property": ["Our DFT code, r²SCAN DFPT permittivity and Born charges with their ground state (16 atoms, 72 k-points, 252-point k-mesh for the density and further k-points of its own for the field's response): 3.0 min on 16 vCPUs (AMD EPYC).", "Our DFT code, RPA@r²SCAN dielectric matrix at one q-point with its ground state (16 atoms, 2 k-points, 1,627 empty bands, 150 eV screening cutoff): 58 s on 16 vCPUs (AMD EPYC).", "Our DFT code, DD-RSH-CAM single point (16 atoms, 54 k-points): 4.3 min on 16 vCPUs (AMD EPYC).", "Our DFT code, DD-RSH-CAM's screened stand-in single point with band energies (16 atoms, 54 k-points, bands at 1 k-point): 5.4 min on 16 vCPUs (AMD EPYC).", "Our DFT code, r²SCAN single point (16 atoms, 36 k-points): 24 s on 4 vCPUs (AMD EPYC).", "Our DFT code, HSE06 single point with band energies (16 atoms, 54 k-points, bands at 1 k-point): 6.0 min on 16 vCPUs (Intel Xeon).", "Our DFT code, r²SCAN single point with band energies (16 atoms, 54 k-points, bands at 4 k-points): 28 s on 4 vCPUs (AMD EPYC).", "Our DFT code, r²SCAN DFPT Γ-point phonons, permittivity and Born charges with their ground state (16 atoms, 72 k-points, 252-point k-mesh for the density and further k-points of its own for the field's response): 6.7 min on 16 vCPUs (Intel Xeon).", "pydefect, finite-size charge corrections, 11 runs: 2 to 3 s each on 4 vCPUs (AMD EPYC), summing to 23 s.", "Its runs, timed or not, include those on the perfect crystal, and the semilocal search for the defect's structures."]}}